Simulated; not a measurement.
{"formula": "Cu2AlCrO4", "space_group": "P-3m1", "property": "lattice thermal conductivity", "of": {"temperature_K": 300}, "method": {"name": "the phonons' Boltzmann equation with three-phonon, four-phonon and isotope scattering but none by spins, and wave-like tunnelling between branches, on forces from r²SCAN+U", "program": "The DFT code, phono3py 4.13 and FourPhonon 1.3, with our own scripts for the force constants", "known_error": "In our test of r²SCAN near 300 K on 44 crystals that are bonded in three dimensions, it lay typically 13% above single crystals' measured values and 50% above polycrystals', and one in ten was off by a factor of 2. None of those was a metal or a magnet, or held hydrogen."}, "notes": ["The conductivity is a mean over directions, for the perfect lattice as it is at 0 K, whether or not that survives to this temperature.", "The force constants were fitted to the forces in 28 randomly displaced supercells, with Born charges found by perturbation theory with PBEsol+U, on the crystal as relaxed in that, with a U of 2.8 eV on Cr.", "The strongest bonds set the cubic forces' share, which says little of a loosely held atom.", "The carriers' medians are weighted by the heat that each mode carries, and that of the free path needn't be the product of the other two. These medians follow whichever modes still carry the heat, so more scattering can raise them.", "Branches are counted from the lowest at each wavevector.", "The phonons' mesh has 1,445 wavevectors, and a listed mode's share of the heat is that of all its equivalent wavevectors together. The modes nearest Γ also stand for the longer waves that the mesh misses, so their shares, and those of the lowest frequencies, depend on the mesh.", "Tunnelling between branches is in the conductivity, and is left out of the shares of the heat and of the medians.", "The grains' walls are taken to scatter every phonon.", "The crystal is taken as perfectly ordered, and any mixing of its elements on one kind of site, as in a solid solution, would usually lower the conductivity, and greatly if their masses differ widely.", "An element's sites are numbered in the order in which the structure lists them.", "The heat capacity and the diffusivity too are the vibrations' alone.", "Wavevectors q are in the reciprocal axes of the conventional cell.", "The remaining notes are on the crystal's structure and ground state.", "r²SCAN binds monovalent Cu in oxides too weakly against divalent Cu and the metal, by about 0.1 eV for each Cu atom in our test against measurement. So it makes Cu₂O unstable against CuO and Cu, though the real one is stable.", "In our tests on oxides, the gap in r²SCAN with a U missed measured ones by 0.5 eV on average, and was about as often too wide as too narrow.", "r²SCAN+U can choose the wrong magnetic order, or give one to a crystal that really has none."], "caution": "The crystal's structure or ground state is in some doubt; see the notes after the results.", "values": {"conductivity_W_per_m_K": 54, "conductivity_by_axis_W_per_m_K": {"a": 48, "b": 48, "c": 67}, "isotopically_pure_conductivity_W_per_m_K": 55, "conductivity_in_100_nm_grains_W_per_m_K": 25, "frequency_below_which_heat_is_carried_in_100_nm_grains_cm-1": {"50%": 183, "90%": 366}, "percent_of_heat_by_the_lowest_three_branches_in_100_nm_grains": 17, "lattice_thermal_diffusivity_mm2_per_s": 19, "isochoric_heat_capacity_MJ_per_m3_K": 2.9, "heat_carriers": {"median_free_path_nm": 120, "median_speed_km_per_s": 4.2, "median_lifetime_ps": 23, "percent_of_heat_capacity_that_carries_half_the_heat": 1.5}, "frequency_below_which_heat_is_carried_cm-1": {"50%": 117, "90%": 288}, "percent_of_heat_by_frequency_cm-1": {"0 to 50": 19, "50 to 100": 29, "100 to 150": 15, "150 to 200": 14, "200 to 250": 9, "250 to 300": 5, "300 to 350": 3, "350 to 400": 2, "over 400": 4}, "percent_of_heat_by_branch": {"1": 18, "2": 15, "3": 13, "4": 2, "5": 17, "6": 6, "7 to 24": 29}, "modes_that_carry_the_most_heat": [{"branch": 1, "at": "q = (1/17, 0, 0)", "equivalent_wavevectors": 6, "frequency_cm-1": 21, "speed_km_per_s": 2.8, "lifetime_ps": 690, "percent_of_heat": 4.2}, {"branch": 3, "at": "q = (1/17, 0, 1/5)", "equivalent_wavevectors": 6, "frequency_cm-1": 69, "speed_km_per_s": 7.8, "lifetime_ps": 91, "percent_of_heat": 3.3}, {"branch": 3, "at": "q = (0, 1/17, 1/5)", "equivalent_wavevectors": 6, "frequency_cm-1": 68, "speed_km_per_s": 8.0, "lifetime_ps": 72, "percent_of_heat": 2.8}, {"branch": 3, "at": "q = (1/17, 0, 0)", "equivalent_wavevectors": 6, "frequency_cm-1": 51, "speed_km_per_s": 5.8, "lifetime_ps": 100, "percent_of_heat": 2.6}, {"branch": 3, "at": "q = (0, 0, 1/5)", "equivalent_wavevectors": 2, "frequency_cm-1": 59, "speed_km_per_s": 10.0, "lifetime_ps": 120, "percent_of_heat": 2.3}, {"branch": 2, "at": "q = (0, 0, 1/5)", "equivalent_wavevectors": 2, "frequency_cm-1": 15, "speed_km_per_s": 2.6, "lifetime_ps": 1800, "percent_of_heat": 2.2}, {"branch": 1, "at": "q = (0, 0, 1/5)", "equivalent_wavevectors": 2, "frequency_cm-1": 15, "speed_km_per_s": 2.6, "lifetime_ps": 1800, "percent_of_heat": 2.2}, {"branch": 2, "at": "q = (1/17, 1/17, 1/5)", "equivalent_wavevectors": 12, "frequency_cm-1": 60, "speed_km_per_s": 4.6, "lifetime_ps": 91, "percent_of_heat": 1.8}], "heat_capacity_weighted_anharmonic_linewidth_percent_of_frequency": 1.2, "cubic_forces_at_classical_thermal_displacements_percent_of_harmonic": 14, "four_phonon_percent_of_heat_carrying_phonons_scattering": 9, "tunnelling_percent_of_conductivity": 1}, "structure": {"cell": {"a": 2.9, "c": 11.388}, "sites": [["Cu", "2d", "1/3", "2/3", 0.2467], ["Al", "1a", 0, 0, 0], ["Cr", "1b", 0, 0, 0.5], ["O", "2d", "1/3", "2/3", 0.0833], ["O", "2d", "1/3", "2/3", 0.4082]], "relaxed_in": "r²SCAN+U (U = 1 eV on Cr)", "starting_structure": "a calculated one from the Open Quantum Materials Database"}, "ground_state": {"method": "r²SCAN+U", "program": "dft", "energy_above_hull_meV_per_atom": 9, "magnetic_order": "antiferromagnetic"}, "notes_on_the_results": {"notes": ["The forces are those of the antiferromagnetic state that was calculated, at 0 K. Its spins then have less symmetry than the crystal, so the fit averages the force constants over their domains, and misses the harmonic forces by 3.2%. Heat that the spins carry is left out, and so is their scattering of phonons. That scattering would lower the lattice's part, above all where the spins are disordered. In our test at 300 K, MnF₂, MnO and MnTe, and NiO and Fe₂O₃ with a U, came out at 0.7 to 1.4 times their measured conductivities, but Cr₂O₃ at 3.4 times.", "The conductivity would be 13% higher without four-phonon scattering, and 1% lower in the relaxation-time approximation.", "Our own correction for the longest sound waves, which phono3py's mesh samples poorly, gives 10% of the conductivity.", "By the fitted force constants, the lowest optical mode at Γ is 68 cm⁻¹, moving the atoms mostly perpendicular to c, with 42% of its kinetic energy on O (24% on O1 and 18% on O2), 34% on Cr and 22% on Al; and the lowest mode of the waves that double the cell, at A, is 37 cm⁻¹, moving the atoms mostly perpendicular to c, with 43% of its kinetic energy on Cr, 32% on Cu and 25% on O (25% on O2). Under 40 cm⁻¹ the fit can be off by tens of cm⁻¹, and can hide a weak instability. A mode can be low because its atoms are heavy, so these shares needn't show which atom is held most loosely.", "A separate calculation of its harmonic spectrum, by frozen waves, found no imaginary mode at its own wavevectors.", "The remaining notes are on the crystal's structure and ground state.", "A non-collinear magnetic order, of which none was calculated, is likely to be lower.", "In its magnetic order, a distortion strains the crystal by up to 0.2% and shifts atoms by up to 0.02 Å, which is averaged out in the structure that is given."]}, "run_times": {"this_property": ["Drawing of randomly displaced supercells: 2 s on 4 vCPUs (Intel Xeon).", "r²SCAN+U single point, 32 runs (spin-polarised): from 25 s (128 atoms, 2 k-points) to 1.8 min (160 atoms, 6 k-points) on 16 vCPUs (AMD EPYC), summing to 26 min.", "PBEsol+U single point (32 atoms, 35 k-points, spin-polarised): 17 s on 4 vCPUs (AMD EPYC).", "PBEsol+U single point (32 atoms, 120 k-points, spin-polarised): 26 s on 16 vCPUs (AMD EPYC).", "PBEsol+U relaxation (32 atoms, 35 k-points, spin-polarised, 6 steps): 17 s on 16 vCPUs (AMD EPYC).", "PBEsol+U single point with band energies, 3 runs (32 atoms, 120 k-points, spin-polarised): from 24 s (bands at 17 k-points) to 56 s (bands at 80 k-points) on 16 vCPUs (AMD EPYC), summing to 2.0 min.", "PBEsol+U DFPT permittivity and Born charges with their ground state (32 atoms, 48 k-points, further k-points of its own for the field's response, spin-polarised): 1.8 min on 16 vCPUs (AMD EPYC).", "phono3py and FourPhonon, phonon Boltzmann transport with three-phonon scattering and randomly sampled four-phonon processes, after a fit of force constants to given forces (8 atoms, 1,445 three-phonon q-points): 5.7 min on 16 vCPUs (AMD EPYC).", "Together these used 9.8 vCPU-hours."]}}